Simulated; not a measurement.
{"film": "amorphous In–Ga oxide (In:Ga = 2:1)", "defect": "an oxygen vacancy", "method": "Plane-wave PAW DFT in VASP 6.6.1, with the potentials In_d, Ga_d_GW, Zn, O and H, at 450 eV, in a periodic amorphous cell of about 72 metal atoms, made self-consistent at the one k-point (¼, ¼, ¼). Each run begins with a rough one in PBEsol, which in a charged cell gives a BRMIX warning, as it starts from neutral atoms. Every run is a single point at a structure that r²SCAN relaxed in our DFT code, in a cell that a learned potential had quenched. A defect's structure is a minimum from a search about one site. It needn't be the lowest there, nor its charge the stable one. The cell has one defect for about 100 O, and a uniform background cancels any charge. Its O are matched to the perfect film's by the least movement, which also names any vacant site, and a distance from the defect is from the nearest of that site and its H. The O K edge is the absorption of X-rays by one O's 1s electron, in the dipole approximation, as the mean of three polarisations. The cell is made self-consistent, without spin, with a whole 1s electron or half of one taken from that O and from the cell, in the meta-GGA r²SCAN or LAK. With that density held, the empty levels are found at four special k-points. A line's energy is its level, plus the cost in total energy of the whole hole in the same functional, plus one constant for each method, which puts crystalline ZnO's highest peak at 537.6 eV, the median of seven published spectra, which span 1.1 eV. Lines are Gaussians, 1 eV wide at half height, and there are no vibrations or excitations of a second electron. Everything is for 528 to 548 eV. The edge is where the cross-section first reaches 0.25 Mb, the mean energy is weighted by it, and a peak is a maximum that stands out by 3% of the highest. An initial-state shift is the depth of r²SCAN's 1s level with no hole, less the mean in the perfect cell. For that, the levels of the half of the atoms that lie furthest from the defect are aligned with the perfect cell's. The O is the hydroxyl's, or at a vacancy the one within 4 Å whose level the vacancy changes most, up or down. It's compared with the O at the same site of the perfect film. A film's spectrum would be the mean over all its O. In, Ga and Zn count as bonded to O within 2.65, 2.35 and 2.5 Å, and to H within 2.45, 2.2 and 2.25, and H to O within 1.3.", "film's_making": "The film is modelled by 8 cubic, periodic and stoichiometric cells of 180 atoms, with no surface and no hydrogen of their own. A learned potential cooled each from a melt, at 10 K/ps from 1,900 to 700 K, at no pressure. r²SCAN relaxed the cells to zero pressure, though a cube keeps a shear stress of about 1 GPa, and aged them: it put a vacancy (neutral, and +2) or a proton at each O, or a hydride beside each metal atom, relaxed, undid that and relaxed again, and kept any form that was over 0.04 eV lower with no O–O or metal–metal bond. A wider search can still find lower ones. A sputtered or ALD film isn't made so, and its structure may differ.", "known_errors": "At three sites in r²SCAN with a whole hole, a 3×3×3 mesh in place of the four k-points changed the cross-section by 1% on average, and moved the edge and peaks by at most 0.1 eV, though a faint peak can come or go. No larger cell was tried, and no second code has repeated a spectrum.", "lab_check": "Six measured peaks of crystalline β-Ga₂O₃, In₂O₃ and Mg(OH)₂ were compared with our nearest ones. On the scale that we had fixed beforehand, from the highest peaks of ZnO and MgO, r²SCAN's with a whole hole were 1.0 eV off on average, or 30% of the peaks' spacing, which misses our bar of 15%. That matched different peaks of MgO, so after seeing the spectra we set the scale here on ZnO alone. On it the miss is 0.5 eV (15%) with a whole hole in either functional, which is no fresh test. Half a hole does as well on the oxides, but gives no separate first peak in the hydroxide. The heights weren't checked, and we found no measured spectrum of a film like these or of a defect.", "series": "O K edges: oxygen vacancies in amorphous In–Ga oxide (In:Ga = 2:1)", "cell": {"name": "cell 2, site 110", "atoms_with_no_defect": "In48 Ga24 O108", "side_Å": 13.15, "film's_density_g/cm³": 6.44}, "charge": "0", "metals_about_the_vacant_site_in_the_perfect_film": "In2Ga", "atoms_within_4_Å_of_the_defect_or_described_below,_by_their_numbers_in_this_cell,_xyz_in_Å": "the vacant site: 0.00 0.00 0.00; Ga 67: 0.21 1.40 -0.49; In 36: -0.19 -0.71 1.71; In 26: 1.54 -1.22 -1.36; O 126: 0.42 -2.48 -0.18; O 143: 1.87 0.99 -1.45; O 125: -2.61 0.75 -0.66; O 177: 0.11 -0.55 -2.79; O 102: -0.02 2.78 0.79; O 85: -1.78 -2.13 1.33; O 153: -2.13 0.53 2.26; In 43: -1.93 -0.39 -2.48; O 135: 1.76 -1.74 1.99; O 86: 0.34 1.19 2.97; O 138: -0.22 2.50 -2.07; Ga 65: -1.16 2.16 2.23; O 131: -2.39 -2.00 -1.30; In 17: -3.24 -0.85 0.56; O 171: 3.17 0.89 1.36; Ga 59: -1.29 -3.36 -0.15; O 114: 3.39 -1.17 -0.36; In 39: 1.11 1.10 -3.56; Ga 56: 1.47 -3.43 1.18; In 7: 3.81 0.95 -0.60; In 25: 2.15 2.15 2.56", "about_this_form": ["In r²SCAN this form's highest filled level lies 0.3 to 0.7 eV under the conduction edge. "], "O": "atom 126", "is": "the most changed O within 4 Å", "neighbours_(and_how_many_O_each_metal_has)": "Ga at 1.92 Å (6 O), Ga at 1.97 Å (5 O), In at 2.06 Å (5 O)", "from_the_defect_Å": 2.52, "in_the_perfect_film": "Ga at 1.90 Å (6 O), Ga at 1.93 Å (5 O), In at 2.06 Å (6 O)", "moved_from_there_Å": 0.31, "initial-state_shift_in_r²SCAN_eV": -0.31, "of_which_the_change_from_the_perfect_film_eV": 0.44, "absorption_in_the_perfect_film": {"cross-section_in_Mb_at_every_0.5_eV_from_528_eV": {"r²SCAN, whole hole": "0.00 0.00 0.00 0.00 0.00 0.02 0.06 0.12 0.21 0.33 0.47 0.66 0.91 0.96 0.74 0.61 0.56 0.54 0.66 0.77 0.79 0.75 0.69 0.63 0.60 0.68 0.80 0.87 0.84 0.75 0.63 0.49 0.40 0.33 0.29 0.27 0.26 0.26 0.27 0.31 0.33", "r²SCAN, half a hole": "0.00 0.00 0.00 0.01 0.03 0.06 0.10 0.16 0.24 0.34 0.44 0.60 0.80 0.87 0.80 0.68 0.58 0.61 0.72 0.81 0.86 0.84 0.78 0.72 0.72 0.77 0.90 1.04 1.09 1.02 0.86 0.68 0.52 0.42 0.37 0.34 0.32 0.31 0.34 0.36 0.36", "LAK, whole hole": "0.00 0.00 0.00 0.00 0.01 0.02 0.06 0.12 0.21 0.33 0.46 0.64 0.88 0.93 0.72 0.60 0.54 0.53 0.65 0.74 0.76 0.73 0.66 0.61 0.57 0.63 0.75 0.82 0.79 0.74 0.64 0.50 0.40 0.33 0.29 0.27 0.26 0.26 0.27 0.30 0.32"}, "peaks_in_eV_(and_Mb)": {"r²SCAN, whole hole": "534.3 (0.99), 537.9 (0.79), 541.5 (0.87)", "r²SCAN, half a hole": "534.4 (0.87), 538.0 (0.86), 541.9 (1.09)", "LAK, whole hole": "534.3 (0.95), 538.0 (0.76), 541.5 (0.82)"}, "edge_eV": {"r²SCAN, whole hole": 532.18, "r²SCAN, half a hole": 532.05, "LAK, whole hole": 532.17}, "mean_energy_eV": {"r²SCAN, whole hole": 539.04, "r²SCAN, half a hole": 539.38, "LAK, whole hole": 539.05}}, "absorption_with_the_defect": {"cross-section_in_Mb_at_every_0.5_eV_from_528_eV": {"r²SCAN, whole hole": "0.00 0.00 0.00 0.00 0.01 0.03 0.07 0.15 0.27 0.45 0.59 0.63 0.78 0.95 0.79 0.69 0.68 0.59 0.59 0.65 0.71 0.70 0.66 0.61 0.58 0.66 0.78 0.82 0.83 0.79 0.61 0.46 0.41 0.38 0.32 0.27 0.25 0.24 0.24 0.23 0.25", "r²SCAN, half a hole": "0.00 0.00 0.00 0.01 0.04 0.07 0.12 0.20 0.32 0.48 0.58 0.61 0.76 0.88 0.85 0.82 0.72 0.65 0.66 0.74 0.81 0.80 0.75 0.68 0.67 0.75 0.86 0.98 1.09 1.03 0.81 0.66 0.57 0.47 0.38 0.33 0.31 0.30 0.28 0.28 0.27", "LAK, whole hole": "0.00 0.00 0.00 0.00 0.01 0.03 0.08 0.15 0.27 0.45 0.58 0.61 0.77 0.92 0.76 0.68 0.66 0.58 0.58 0.63 0.68 0.68 0.63 0.58 0.54 0.62 0.75 0.77 0.78 0.77 0.62 0.47 0.42 0.38 0.32 0.27 0.24 0.24 0.23 0.23 0.24"}, "peaks_in_eV_(and_Mb)": {"r²SCAN, whole hole": "534.5 (0.95), 538.2 (0.71), 542.0 (0.83)", "r²SCAN, half a hole": "534.5 (0.88), 538.1 (0.81), 542.1 (1.10)", "LAK, whole hole": "534.4 (0.92), 538.2 (0.69), 542.2 (0.79)"}, "edge_eV": {"r²SCAN, whole hole": 531.93, "r²SCAN, half a hole": 531.72, "LAK, whole hole": 531.92}, "mean_energy_eV": {"r²SCAN, whole hole": 538.86, "r²SCAN, half a hole": 539.12, "LAK, whole hole": 538.86}}, "change_from_the_perfect_film_eV": {"edge": {"r²SCAN, whole hole": -0.25, "r²SCAN, half a hole": -0.32, "LAK, whole hole": -0.25}, "mean energy": {"r²SCAN, whole hole": -0.18, "r²SCAN, half a hole": -0.26, "LAK, whole hole": -0.19}}, "run_times": ["r²SCAN ground state, with core levels and field gradients, in VASP, 2 runs (179 to 180 atoms): 824 to 943 s each on 16 vCPUs (AMD EPYC).", "r²SCAN single point with a core hole, and its absorption at that density, in VASP, 2 runs (179 to 180 atoms): 2,684 to 4,583 s each on 16 vCPUs (AMD EPYC, Intel Xeon).", "r²SCAN single point with half a core hole, and its absorption at that density, in VASP, 2 runs (179 to 180 atoms): 1,704 to 2,534 s each on 16 vCPUs (Intel Xeon).", "LAK single point with a core hole, and its absorption at that density, in VASP, 2 runs (179 to 180 atoms): 2,694 to 2,832 s each on 16 vCPUs (AMD EPYC).", "LAK ground state, with core levels and field gradients, in VASP, 2 runs (179 to 180 atoms): 890 to 1,037 s each on 16 vCPUs (Intel Xeon)."]}